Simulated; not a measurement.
{"formula": "Sn(IO3)4", "space_group": "P-1", "property": "lattice thermal conductivity", "of": {"temperature_K": 600}, "method": {"name": "the phonons' Boltzmann equation with three-phonon, four-phonon and isotope scattering, and wave-like tunnelling between branches, on forces from r²SCAN+rVV10", "program": "The DFT code, phono3py 4.13 and FourPhonon 1.3, with our own scripts for the force constants", "known_error": "In our tests near 300 K, some in PBEsol, crystals that were too anharmonic for this method or had imaginary modes came out at 0.3 to 4 times the measured value."}, "notes": ["An element's sites are numbered in the order in which the structure lists them.", "Wavevectors q are in the reciprocal axes of the conventional cell.", "The values leave out spin–orbit coupling.", "The remaining notes are on the crystal's structure and ground state.", "The gap in r²SCAN+rVV10 is typically 20 to 30% too narrow, by our tests."], "caution": "Some of these results are doubtful; see the notes after them.", "structure": {"cell": {"a": 5.054, "b": 6.196, "c": 8.338, "alpha": 88.43, "beta": 88.81, "gamma": 89.26}, "sites": [["Sn", "1a", 0, 0, 0], ["I", "2i", 0.0142, 0.2946, 0.6544], ["I", "2i", 0.4969, 0.2293, 0.2598], ["O", "2i", 0.1435, 0.2515, 0.8605], ["O", "2i", 0.1585, 0.563, 0.6209], ["O", "2i", 0.2143, 0.0563, 0.2], ["O", "2i", 0.2672, 0.1377, 0.5533], ["O", "2i", 0.3057, 0.7996, 0.9261], ["O", "2i", 0.3479, 0.4818, 0.2094]], "relaxed_in": "r²SCAN+rVV10", "starting_structure": "a measured one from the Crystallography Open Database"}, "values": {"conductivity_W_per_m_K": null}, "ground_state": {"method": "r²SCAN+rVV10", "program": "dft", "energy_above_hull_meV_per_atom": 4, "magnetic_order": "none"}, "notes_on_the_results": {"notes": ["The conductivity isn't settled, since at 600 K the calculated widths of its phonons are on average 8.2% of their frequencies, and we trust this perturbation theory only up to 8%. Without four-phonon scattering, whose calculated rates are unsure once they are so high, the mean width would be 4.9%. The fitted force constants give no imaginary phonon.", "Much of the heat would pass by tunnelling between modes, which this method overestimates in a crystal of weakly bound layers, chains or molecules. The solution itself came to 1.19 W/(m K), as a mean over directions. That and the figures below may be far off, and count as no values. In our tests, crystals that were too anharmonic mostly came out at 0.4 to 0.9 times their measured conductivities, but CuI at 4 times. The force constants were fitted to the forces in 142 randomly displaced supercells, with Born charges found by perturbation theory with r²SCAN.", "By direction, the solution came to 1.29 W/(m K) along a, 1.08 along b and 1.21 along c, and its principal values are 1.02, 1.21 and 1.34. The lowest lies 32° from the normal to a and c. The lowest isn't settled, since much of it is tunnelling between modes, which this method overestimates across weakly bound layers or chains.", "The heat capacity is 2.49 MJ/(m³ K). In displacements as large as classical thermal motion's, the cubic forces are 22% of the harmonic ones. The strongest bonds set that figure, which says little of a loosely held atom. Over all the modes, most of which carry little heat, the phonons' widths are on average 8.2% of their frequencies, and would be 4.9% without four-phonon scattering. Four-phonon collisions make 33% of the scattering of those that carry the heat.", "Half of the heat is carried by phonons below 44 cm⁻¹, and nine tenths below 360, in a spectrum that reaches 877 and whose widest gap runs from 520 to 621. Half is carried by free paths of over 3.4 nm, in modes that hold 1.3% of the heat capacity. Half is carried by phonons that are faster than 2.1 km/s, and half by those that live longer than 1.5 ps. These medians follow whichever modes still carry the heat, so more scattering can raise them.", "By frequency, in steps of 100 cm⁻¹ from zero, the shares of the heat are 74, 9, 4, 3, 0, 0, 3 and 4%, with 1% above 800. By branch, counted from the lowest at each wavevector, the first 6 carry 23, 22, 15, 4, 2 and 2%, and the other 45 together 31%.", "These are the 8 modes with the largest shares of the heat on this mesh of 405 wavevectors, each with its number of equivalent wavevectors, its frequency, speed and lifetime, and their joint share: branch 3 at q = (0, 1/9, 0), ×2, 20 cm⁻¹, 3.9 km/s, 9.8 ps, 2.6%; branch 3 at q = (1/9, 0, 0), ×2, 26 cm⁻¹, 3.6 km/s, 8.0 ps, 2.4%; branch 2 at q = (0, 1/9, 0), ×2, 17 cm⁻¹, 3.0 km/s, 12 ps, 1.9%; branch 1 at q = (0, 1/9, 0), ×2, 13 cm⁻¹, 2.6 km/s, 14 ps, 1.6%; branch 1 at q = (1/9, −1/9, 0), ×2, 16 cm⁻¹, 2.7 km/s, 12 ps, 1.6%; branch 2 at q = (1/9, 0, 0), ×2, 21 cm⁻¹, 3.3 km/s, 6.3 ps, 1.6%; branch 2 at q = (0, 0, 1/5), ×2, 20 cm⁻¹, 3.1 km/s, 5.8 ps, 1.4%; branch 1 at q = (1/9, 0, 0), ×2, 15 cm⁻¹, 2.1 km/s, 13 ps, 1.3%. The modes nearest Γ also stand for the longer waves that the mesh misses, so their shares, and those of the lowest frequencies, depend on the mesh. The four-phonon rates are sampled at random, so the lifetime and share of a mode that is scattered mostly that way can be far off.", "It would be 33% higher without four-phonon scattering, the same with one isotope of each element, and the same by relaxation times, which treat every collision as resisting the flow. Tunnelling between modes gives 46% of it, or 0.54 W/(m K), which is left out of the shares of the heat above. Our own correction for the longest sound waves, which phono3py's mesh samples poorly, gives 7% of the conductivity. In grains of 100 nm, whose walls scatter every phonon, it is 1.14 W/(m K), or 96% as much. That includes 0.54 W/(m K) of tunnelling, which was calculated again with the walls' scattering added to the modes' widths. Of the heat in those grains, tunnelling aside, half is carried below 50 cm⁻¹ and nine tenths below 507, and the lowest three branches carry 58%. Tunnelling isn't calculated again for the mean values without four-phonon scattering and with one isotope of each element, but is held at 0.54 W/(m K).", "By the fitted force constants, the lowest optical mode at Γ is 45 cm⁻¹, with 58% of its kinetic energy on O (16% on O5 and 13% on O4) and 42% on I (28% on I1 and 13% on I2); and the lowest mode of the waves that double the cell, at q = (0, 0, 1/2), is 38 cm⁻¹, with 57% of its kinetic energy on I (37% on I2 and 20% on I1), 22% on Sn and 21% on O. Under 40 cm⁻¹ the fit can be off by tens of cm⁻¹, and can hide a weak instability. A mode can be low because its atoms are heavy, so these shares needn't show which atom is held most loosely.", "At 600 K its phonons are strongly damped. Heat then also shifts their frequencies, which is left out, and can change the value by a third or more.", "A separate calculation of its harmonic spectrum, by frozen waves, found no imaginary mode at its own wavevectors."]}, "run_times": {"this_property": ["Drawing of randomly displaced supercells: 2 s on 4 vCPUs (AMD EPYC).", "r²SCAN+rVV10 single point, 126 runs: from 7 s (85 atoms, 2 k-points) to 23 s (85 atoms, 2×2×2 k-mesh) on 16 vCPUs (AMD EPYC), summing to 25 min.", "r²SCAN+rVV10 single point, 20 runs: from 17 s to 22 s (both of those: 51 atoms, 4 k-points) on 4 vCPUs (AMD EPYC), summing to 6.5 min.", "r²SCAN DFPT permittivity and Born charges with their ground state (17 atoms, 36 k-points, further k-points of its own for the field's response): 21 s on 16 vCPUs (AMD EPYC).", "phono3py and FourPhonon, phonon Boltzmann transport with three-phonon scattering and randomly sampled four-phonon processes, after a fit of force constants to given forces (17 atoms, 405 three-phonon q-points): 9.2 min on 16 vCPUs (Intel Xeon).", "Together these used 9.7 vCPU-hours."]}}